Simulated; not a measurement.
{"material": "amorphous Si₅₀As₂₀Te₃₀", "nominal_atomic_percent": {"As": 20.0, "Si": 50.0, "Te": 30.0}, "how_its_cells_were_made": "A learned potential (a NEP) cooled 6 melts of about 100 atoms (starting temperature 1200 K) at 0.7 K/ps, under 0.3 GPa, and another, PET-MAD, annealed them. VASP, in r²SCAN+rVV10 without spin, then relaxed each glass's atoms and volume at 0 K. The melts were cooled under a load, which was chosen to bring six trial glasses near their measured densities. So fast a quench leaves more disorder than a real glass has, and the composition may really crystallise or unmix.", "cell": "Number 4 of 6. One cell's values scatter about the glass's.", "atoms_in_the_cell": {"As": 20, "Si": 50, "Te": 30}, "structure": {"method": "A learned potential's quench, last relaxed in r²SCAN+rVV10 by our DFT code.", "cubic_cell_side_angstrom": 13.966, "positions_angstrom": {"As": [[5.54, 2.75, 1.65], [9.1, 11.29, 2.57], [5.56, 1.09, 8.02], [13.37, 2.94, 10.29], [4.35, 13.38, 3.61], [12.46, 6.61, 11.55], [7.62, 5.12, 6.18], [6.51, 5.04, 12.66], [8.99, 11.17, 6.23], [8.86, 3.0, 3.67], [4.37, 10.75, 8.28], [2.67, 4.57, 0.91], [1.42, 6.47, 9.69], [3.72, 5.31, 4.51], [2.9, 3.24, 7.94], [8.72, 10.73, 13.03], [8.47, 7.34, 3.91], [3.86, 12.56, 5.91], [6.17, 8.18, 9.04], [4.54, 4.46, 9.32]], "Si": [[10.97, 7.92, 1.84], [7.09, 1.07, 6.16], [2.62, 7.02, 7.69], [10.68, 9.21, 12.87], [5.41, 8.67, 11.28], [7.48, 11.51, 4.35], [0.87, 10.01, 8.32], [13.54, 4.48, 12.18], [0.68, 12.34, 7.89], [3.16, 5.59, 11.03], [3.14, 1.44, 3.84], [5.52, 6.21, 5.87], [2.32, 5.04, 6.43], [11.65, 6.67, 9.3], [8.14, 6.65, 11.99], [3.95, 10.43, 10.57], [3.72, 6.69, 0.47], [4.74, 6.67, 12.35], [6.91, 3.16, 5.08], [10.53, 11.63, 4.49], [1.53, 12.9, 5.78], [0.52, 11.75, 4.0], [8.92, 4.43, 1.68], [6.5, 2.94, 9.27], [6.63, 13.79, 4.19], [3.59, 10.32, 5.11], [1.95, 4.34, 12.59], [7.81, 6.61, 9.71], [4.77, 3.21, 3.9], [8.05, 4.63, 8.48], [7.37, 8.82, 12.59], [0.89, 4.23, 8.88], [9.33, 11.61, 10.96], [4.81, 6.53, 8.09], [1.0, 1.23, 10.86], [8.9, 8.93, 2.24], [6.17, 13.64, 10.0], [0.68, 5.86, 1.32], [6.66, 4.86, 1.11], [6.95, 8.58, 0.91], [5.64, 6.87, 1.88], [12.74, 4.68, 0.48], [10.69, 5.87, 0.79], [2.83, 9.34, 7.19], [10.31, 5.95, 12.48], [5.68, 9.95, 4.03], [6.14, 7.65, 4.08], [7.45, 1.45, 2.55], [12.29, 12.98, 10.78], [9.85, 2.69, 0.41]], "Te": [[11.76, 10.48, 10.76], [13.92, 13.62, 12.52], [9.68, 8.24, 9.38], [5.44, 10.53, 1.53], [12.41, 13.39, 8.29], [10.05, 0.03, 11.19], [1.52, 7.88, 13.93], [13.05, 8.18, 7.63], [12.14, 2.48, 1.54], [10.09, 3.42, 11.97], [1.27, 1.41, 5.54], [8.74, 0.42, 0.64], [2.28, 13.74, 9.24], [9.42, 0.66, 6.99], [11.63, 6.58, 3.98], [4.68, 12.57, 11.79], [9.05, 8.53, 6.15], [1.79, 1.14, 1.63], [0.39, 6.79, 3.64], [10.62, 4.4, 8.37], [1.48, 9.87, 10.8], [7.5, 11.58, 9.22], [13.8, 4.55, 6.56], [2.98, 2.07, 12.12], [6.87, 1.68, 11.41], [2.18, 10.18, 3.01], [12.6, 10.25, 4.78], [11.01, 0.16, 4.71], [13.6, 13.39, 2.32], [12.41, 9.71, 0.79]]}}, "density": {"method": "The volume that VASP's r²SCAN+rVV10 gave after the learned potential's quench.", "known_error": "It was about 4% under the measured density in 32 chalcogenide glasses and films.", "g_per_cm3": 4.1}, "thermal_conductivity": {"method": "Calculated by the harmonic theory of Allen and Feldman, in r²SCAN+rVV10 without spin, by our plane-wave PAW DFT code. That relaxed the cell's atoms again at its volume, to 0.003 eV/Å, and found its force constants by perturbation theory, at 300 eV and Γ. They were interpolated to 4×4×4 wavevectors, with the long-ranged forces of the Born charges. A mode's diffusivity sums its couplings to the others by the heat flux, and we gave that sum's delta function a Gaussian's standard deviation of 0.57 meV, which is four spacings of the lower half of the modes. The modes have Bose–Einstein statistics, and the structure is frozen at every temperature. Anharmonicity, the long free paths of sound waves, any electrons' heat and a film's interfaces are left out.", "known_error": "It usually reads low, and it failed its check on changes. For about 35 chalcogenide glasses and films at room temperature, it gave a median of about 0.75 of the measured value, and 0.6 to 1.15 for eight in ten. Most bulk selenides read about 0.7, as did Ge₂Sb₂Te₅, the best-measured film, while one laboratory's films and two Te-rich glasses mostly read high. It followed the changes among bulk Ge–Ga–Se glasses, but among like tellurides it did worse than assuming none. Other temperatures are unchecked, and many such glasses soften or crystallise below 600 K.", "at_300_k_w_per_m_k": 0.192, "along_x_y_and_z_at_300_k_w_per_m_k": [0.214, 0.189, 0.175], "by_temperature_w_per_m_k": {"100 K": 0.157, "150 K": 0.175, "200 K": 0.184, "250 K": 0.189, "300 K": 0.192, "400 K": 0.196, "500 K": 0.198, "600 K": 0.199}}, "dielectric_response": {"method": "Perturbation theory in r²SCAN+rVV10 by our DFT code, on one shifted k-point, with the ions' part from the harmonic modes at Γ. One soft mode can dominate that part in a cell.", "known_error": "These weren't checked against measurements, and defect levels in a quenched cell's gap can inflate them. In 99 chalcogenide cells the electronic constant was a median 6% above that of a method in VASP, and the static one 9%. In this cell, the program warned that the k-points may be too few for this response.", "electronic_dielectric_constant": 11.9, "static_dielectric_constant": 14.1, "mean_born_charges_e": {"As": -0.97, "Si": 0.96, "Te": -0.95}}, "run_times": ["r²SCAN+rVV10 relaxation, perturbation theory with a field and Allen–Feldman sums in our DFT code (100 atoms): 686 s on 16 vCPUs (AMD EPYC)."]}